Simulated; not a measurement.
{"formula": "BiSb3Se6", "space_group": "P2_1/m", "property": "point defect", "of": {"defect": "Sn on Bi's site"}, "method": {"name": "HSE06 supercell at one k-point, with the atoms held where r²SCAN+rVV10 left them after a search in PBEsol, and corrected for its size", "program": "VASP 6.6.1, with our DFT code for the band gap and the permittivities, and pydefect 0.10.1 for the correction"}, "notes": ["Charges from +1 to −1 were calculated, in a supercell of 60 atoms whose images lie 11.9 Å apart. There, at one mean-value k-point, away from Γ, VASP relaxed ten defect structures with PBEsol, and then, with r²SCAN+rVV10, the best at each charge that the defect held. A relaxation stops, often at its first step in the second functional, once it is predicted to gain under 4 meV more in the first or 8 meV in the second, and that gain is counted. One that runs out of steps may have up to 50 meV left. The size correction (after Kumagai and Oba) uses a static permittivity of 31 to 135 by axis.", "Only the nearest neighbours are listed, so longer bonds may be left out.", "A shallow level's depth isn't the hybrid's own, since the model takes its mass and permittivity from the study in r²SCAN.", "The remaining notes are on the crystal's structure and ground state.", "The ground state's band edges weren't searched for again with spin–orbit coupling, so its gap with that may be too wide. The ground state's two gaps alone don't show whether spin–orbit coupling has inverted the bands.", "Without spin–orbit coupling, the gap in r²SCAN+rVV10 of a compound of Pb, Bi or Po can be far wider than the real one, as it is in PbTe and Bi₂Te₃.", "With spin–orbit coupling a gap in r²SCAN+rVV10 is usually too narrow, unless the bands are inverted, so it needn't be nearer the real one than the gap without."], "caution": "Some of these results are doubtful; see the notes after them.", "values": {"host_band_gap_eV": 0.83, "stable_charges": [0, -1], "transition_levels": [{"charges": "0/-1", "above_valence_band_eV": 0.0, "below_conduction_band_eV": 0.83, "kind": "shallow acceptor"}]}, "structure": {"cell": {"a": 11.912, "b": 4.034, "c": 12.282, "beta": 105.68}, "sites": [["Bi", "2e", 0.1757, 0.25, 0.4963], ["Sb", "2e", 0.3521, 0.25, 0.9323], ["Sb", "2e", 0.5865, 0.25, 0.6448], ["Sb", "2e", 0.9426, 0.25, 0.1678], ["Se", "2e", 0.1313, 0.25, 0.9836], ["Se", "2e", 0.2521, 0.25, 0.2946], ["Se", "2e", 0.5859, 0.25, 0.9066], ["Se", "2e", 0.6128, 0.25, 0.4397], ["Se", "2e", 0.7589, 0.25, 0.2428], ["Se", "2e", 0.975, 0.25, 0.6204]], "relaxed_in": "r²SCAN+rVV10", "starting_structure": "a calculated one from the Alexandria database"}, "ground_state": {"method": "r²SCAN+rVV10", "program": "our DFT code", "energy_above_hull_meV_per_atom": 23, "magnetic_order": "none"}, "notes_on_the_results": {"notes": ["VASP then ran HSE06 on three of the defect's structures and on the perfect cell, with the atoms held. Those are the states that were stable in r²SCAN or might become so, and the hybrid hasn't tested any other charge. The valence-band top is the perfect cell's highest level, moved by r²SCAN's step from its k-point to the true top, and the gap of 0.8 eV is HSE06's by our DFT code. These values leave out spin–orbit coupling, which narrows the ground state's gap by 0.24 eV.", "As the Fermi level rises through the gap, the defect's charge goes from 0 to −1. (0/−1) is shallow: no deeper state of its hole was found, and a hydrogen-like model with a calculated band mass of 0.58 free-electron masses binds it by under 0.01 eV. No positive state was found to be stable in the gap (though +1 misses by only 0.01 eV).", "Counting from the valence-band top, the study from r²SCAN+rVV10's energies, in the same gap, has (0/−1) shallow, under 0.01 eV from the valence-band top by a hydrogen-like model.", "At a charge of −1, it has 6 Se at 2.86 to 3.22 Å, where Bi had 6 Se at 2.82 to 3.16 Å.", "In HSE06 some of the charge is in a band at a charge of 0, so that state is left out.", "These further numbers aren't settled. A state at a charge of 0 isn't counted, since some of the charge is in a band. If it is counted, then by HSE06's own states, at +1, 0 and −1, (0/−1) lies 0.10 eV inside the valence band. The energy of so spread a hole depends on the cell. At its one k-point, the perfect crystal's highest filled level lies 0.23 eV below the valence-band top, and the hole gains up to 0.08 eV by exchange with itself."], "on_the_method": {"known_error": "Twenty donors' levels were 0.13 eV from measured ones on average, but the eight deeper than 0.1 eV were 0.3 off and the worst 1.2."}}, "run_times": {"this_property": ["Our DFT code, r²SCAN single point, 2 runs (20 atoms): 9 s (18 k-points) and 41 s (72 k-points) on 4 vCPUs.", "Our DFT code, r²SCAN single point with band energies, 2 runs (20 atoms, 48 k-points): 61 s (bands at 26 k-points) and 90 s (bands at 101 k-points) on 4 vCPUs (Intel Xeon 6975P-C).", "Our DFT code, r²SCAN single point with band energies (20 atoms, 48 k-points, bands at 53 k-points): 3 s on one H100 GPU.", "Our DFT code, HSE06 single point with band energies (20 atoms, 36 k-points, bands at 7 k-points): 2.4 h on 32 vCPUs (Intel Xeon).", "Our DFT code, r²SCAN single point with band energies (20 atoms, 36 k-points, bands at 4 k-points): 65 s on 4 vCPUs (Intel Xeon).", "Our DFT code, r²SCAN DFPT Γ-point phonons, permittivity and Born charges with their ground state (20 atoms, 48 k-points, 144-point k-mesh for the density and further k-points of its own for the field's response): 6.9 min on 16 vCPUs (AMD EPYC).", "Our DFT code, r²SCAN DFPT Γ-point phonons with their ground state (20 atoms, 180 k-points): 5.4 min on 16 vCPUs (AMD EPYC).", "pydefect, finite-size charge corrections, 11 runs: 1 to 2 s each on 4 vCPUs, summing to 19 s.", "Its runs, timed or not, include those on the perfect crystal, and the semilocal search for the defect's structures."]}}